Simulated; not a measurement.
{"formula": "Sr5PbSe6", "space_group": "C2/m", "property": "Bader charges", "method": {"name": "r²SCAN+rVV10, with Bader's analysis of the density", "program": "our DFT code", "known_error": "In our tests on over 100 crystals, our DFT code's and VASP's mean charges of an element differed by 0.01 e in the median, and by about 0.3 e at most, in perchlorates, where our DFT code's match a calculation with all the electrons."}, "notes": ["A Bader charge is not an oxidation state: in a salt it's usually smaller, and in an alloy it also counts how the atoms share the space.", "Our own script averages the atoms' charges, and gives any maximum of the density on a bond between two like atoms of a non-metal or metalloid to those atoms.", "The values leave out spin–orbit coupling.", "The remaining notes are on the crystal's structure and ground state.", "The gap in r²SCAN+rVV10 is typically 20 to 30% too narrow, by our tests."], "values": {"mean_charges_e": {"Sr": 1.5, "Pb": 0.97, "Se": -1.41}, "mean_basin_volumes_Å3": {"Sr": 19.5, "Pb": 26.2, "Se": 39.8}}, "structure": {"cell": {"a": 7.63, "b": 13.215, "c": 7.628, "beta": 109.47}, "sites": [["Sr", "2a", 0, 0, 0], ["Sr", "4g", 0, 0.3346, 0], ["Sr", "4h", 0, 0.167, 0.5], ["Pb", "2d", 0, 0.5, 0.5], ["Se", "4i", 0.2497, 0, 0.7497], ["Se", "8j", 0.2499, 0.1667, 0.2498]], "relaxed_in": "r²SCAN+rVV10", "starting_structure": "a calculated one from the Alexandria database"}, "ground_state": {"method": "r²SCAN+rVV10", "program": "our DFT code", "energy_above_hull_meV_per_atom": 6, "magnetic_order": "none"}, "run_times": {"this_property": ["Our DFT code, r²SCAN+rVV10 single point with Bader charges (12 atoms, 5×5×5 k-mesh): 19 s on 16 vCPUs (Intel Xeon)."]}}